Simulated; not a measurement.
{"material": "amorphous Co₆₀Ti₁₉B₁₄Si₇", "nominal_atomic_percent": {"B": 14.0, "Co": 60.0, "Si": 7.0, "Ti": 19.0}, "how_its_cells_were_made": "The learned potential PET-OMat-S 1.0 cooled 4 melts of about 100 atoms (starting temperature 2700 to 2900 K) at 74 to 80 K/ps, with its pressure corrected to DFT's, to 45% of their starting temperature, and then to 300 K in a few ps. VASP, in r²SCAN at one k-point, with collinear spin from a ferromagnetic start, then relaxed each glass's atoms and volume at 0 K. So fast a quench leaves more disorder than a real glass has, and the composition may really crystallise or unmix.", "cell": "Number 3 of 4. One cell's values scatter about the glass's.", "atoms_in_the_cell": {"B": 14, "Co": 60, "Si": 7, "Ti": 19}, "structure": {"method": "A learned potential's quench, relaxed in r²SCAN by VASP.", "cubic_cell_side_angstrom": 10.328, "positions_angstrom": {"B": [[8.03, 0.43, 2.68], [8.03, 7.89, 9.99], [2.52, 4.41, 10.32], [3.91, 7.2, 0.74], [0.53, 6.72, 1.12], [9.25, 4.17, 1.49], [2.53, 2.85, 6.24], [3.19, 6.08, 7.83], [9.17, 6.25, 4.1], [5.78, 6.38, 8.57], [5.6, 8.88, 1.88], [5.82, 2.42, 0.64], [3.82, 4.13, 2.98], [2.08, 9.12, 10.01]], "Co": [[7.7, 2.8, 1.42], [8.03, 2.3, 5.72], [10.24, 8.6, 0.38], [5.19, 9.81, 7.46], [8.9, 9.14, 6.87], [3.99, 5.71, 9.66], [10.04, 10.11, 2.38], [8.62, 8.19, 4.28], [10.27, 5.07, 2.9], [8.97, 6.33, 0.83], [7.15, 1.9, 3.66], [0.48, 5.92, 5.41], [4.99, 7.27, 6.81], [6.55, 9.74, 3.6], [3.98, 1.29, 0.8], [4.08, 1.57, 6.98], [9.64, 5.25, 7.8], [1.22, 1.44, 3.09], [3.86, 7.8, 2.71], [4.47, 8.71, 4.82], [7.11, 5.44, 7.09], [5.01, 5.63, 1.84], [1.86, 0.35, 1.12], [5.69, 3.37, 2.59], [1.87, 3.26, 1.82], [9.58, 7.63, 8.68], [8.67, 4.13, 9.96], [2.05, 2.42, 9.95], [1.75, 6.99, 9.85], [1.91, 8.35, 1.63], [0.05, 7.52, 2.89], [6.91, 8.06, 8.22], [7.25, 6.16, 4.85], [10.15, 2.33, 0.77], [3.6, 2.1, 3.0], [5.21, 1.59, 9.15], [1.49, 8.85, 8.14], [4.09, 3.62, 0.81], [0.71, 3.68, 6.72], [6.21, 0.7, 1.59], [7.58, 1.92, 9.49], [6.04, 7.27, 0.34], [4.85, 5.02, 7.16], [0.54, 8.31, 5.52], [4.16, 10.18, 2.92], [4.13, 3.38, 5.08], [7.82, 6.07, 9.16], [5.98, 2.91, 7.3], [0.41, 1.92, 5.28], [1.68, 4.88, 8.65], [2.66, 1.25, 5.01], [3.2, 0.32, 9.05], [9.47, 1.49, 7.45], [1.72, 1.56, 7.52], [4.03, 9.23, 0.67], [0.58, 4.78, 0.44], [2.74, 7.3, 6.19], [6.18, 7.39, 3.18], [8.52, 9.76, 9.19], [2.63, 4.91, 6.3]], "Si": [[8.86, 6.92, 6.38], [1.04, 6.72, 7.51], [2.04, 6.89, 4.07], [8.62, 0.63, 0.74], [0.54, 10.28, 6.52], [8.13, 3.45, 7.79], [0.12, 3.11, 8.86]], "Ti": [[6.28, 9.68, 9.89], [3.96, 8.1, 8.85], [4.47, 5.95, 4.36], [6.14, 4.32, 9.72], [1.75, 3.99, 4.2], [1.74, 9.51, 3.93], [0.4, 0.44, 9.36], [7.19, 0.63, 7.38], [6.71, 8.56, 5.77], [8.02, 8.56, 1.87], [9.14, 4.32, 5.4], [8.91, 0.22, 4.81], [5.31, 1.02, 4.99], [3.55, 3.43, 8.34], [9.45, 2.53, 3.15], [3.07, 9.7, 6.54], [7.49, 5.35, 2.52], [6.37, 3.91, 5.04], [2.52, 5.72, 1.86]]}}, "density": {"method": "The volume that VASP's r²SCAN gave after the learned potential's quench.", "known_error": "Against 31 measured amorphous metals it was 3% high on average, and its root-mean-square error in a change was 9%.", "g_per_cm3": 7.22}}